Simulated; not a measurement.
{"formula": "TaMoN", "space_group": "P4/nmm", "property": "vacancy", "of": {"defect": "Ta vacancy", "charge": 0}, "method": {"name": "r²SCAN supercell, relaxed in a fixed cell", "program": "dft", "known_error": "In 25 pure metals the vacancy's energy was 0.3 eV from the measured one on average and up to 1.1 eV off; no alloy or metallic compound was checked, and of magnetic compounds only two oxides, whose O vacancies were 0.3 and 0.9 eV too high."}, "notes": ["It is in a supercell of 60 atoms that repeats every 9.7 Å.", "In the compound the chemical potential of Ta is at most its element's, and wherever it is lower, the vacancy costs less by as much.", "The values leave out spin–orbit coupling."], "structure": {"origin_choice": 2, "cell": {"a": 3.077, "c": 7.813}, "sites": [["Ta", "2c", 0.25, 0.25, 0.1663], ["Mo", "2c", 0.25, 0.25, 0.597], ["N", "2c", 0.25, 0.25, 0.8768]], "relaxed_in": "r²SCAN", "starting_structure": "a measured one from the Crystallography Open Database"}, "values": {"formation_energy_with_its_atom_put_in_its_element_eV": 2.18, "the_same_with_no_atom_moved_eV": 3.16, "element_as": "bcc Ta (space group Im-3m)", "change_of_net_moment_muB": 0.0}, "ground_state": {"method": "r²SCAN", "program": "dft", "energy_above_hull_meV_per_atom": 19, "magnetic_order": "none"}, "notes_on_the_results": {"notes": ["Relaxing moves the nearest atoms: 5 N by 0.09 Å outwards on average.", "A learned potential (PET-OMat) gave DFT its first guess, and found no other low minimum by pushing the atoms around this vacancy."]}, "run_times": {"this_property": ["The learned potential PET-OMat, relaxations of a supercell with a vacancy (59 atoms, 1 defect position): 28 s on 16 vCPUs (AMD EPYC).", "r²SCAN relaxation in a fixed cell, 2 runs (3×3×3 k-mesh): 35 s (60 atoms, 5 steps) and 45 s (59 atoms, 6 steps) on 16 vCPUs (AMD EPYC).", "r²SCAN single point, 4 runs (59 atoms): from 21 s (3×3×3 k-mesh) to 85 s (200 k-points) on 16 vCPUs (AMD EPYC), summing to 3.5 min.", "r²SCAN single point, 2 runs (6 atoms): 4 s (270 k-points) and 20 s (2,000 k-points) on 4 vCPUs (Intel Xeon 6975P-C).", "Together these used 86 vCPU-minutes.", "Its runs, timed or not, include those on the perfect crystal, but not any shared ones behind its element's energy."]}}